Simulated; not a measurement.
{"formula": "Sr5Ca3Mn5Ti3O24", "space_group": "P1", "property": "band gap", "method": {"name": "HSE06, without phonons or spin–orbit coupling", "program": "dft", "known_error": "In our tests on 44 magnetic insulators of 3d metals, HSE06 missed the measured gap, mostly an edge of absorption, by 0.7 eV on average, and was usually too wide."}, "notes": ["The remaining notes are on the crystal's structure and ground state.", "r²SCAN+U can choose the wrong magnetic order, or give one to a crystal that really has none."], "caution": "The crystal's structure or ground state is in some doubt; see the notes after the results.", "structure": {"cell": {"a": 7.64, "b": 7.618, "c": 7.624, "alpha": 89.99, "beta": 90.2, "gamma": 90.01}, "sites": [["Sr", "1a", 0, 0, 0], ["Sr", "1a", -0.004, 1.0007, 0.5004], ["Sr", "1a", 0.4972, 0.4964, 0.0099], ["Sr", "1a", 0.4893, -0.0006, 0.5005], ["Sr", "1a", 0.4872, -0.0002, 0.0029], ["Ca", "1a", 0.0123, 0.4976, 0.5101], ["Ca", "1a", 0.0128, 0.4966, 1.0187], ["Ca", "1a", 0.4984, 0.4953, 0.5092], ["Mn", "1a", 0.2476, 0.2514, 0.2565], ["Mn", "1a", 0.2478, 0.7449, 0.2565], ["Mn", "1a", 0.2471, 0.745, 0.7543], ["Mn", "1a", 0.247, 0.2517, 0.7543], ["Mn", "1a", 0.7483, 0.2508, 0.2563], ["Ti", "1a", 0.7502, 0.2517, 0.7533], ["Ti", "1a", 0.7482, 0.7446, 0.2571], ["Ti", "1a", 0.7502, 0.7452, 0.7539], ["O", "1a", 0.0024, 0.2376, 0.7387], ["O", "1a", 0.0035, 0.7228, 0.2767], ["O", "1a", 0.0029, 0.7599, 0.7329], ["O", "1a", 0.2201, 0.4983, 0.7754], ["O", "1a", 0.2258, 0.759, 0.0057], ["O", "1a", 0.2291, -0.0007, 0.2712], ["O", "1a", 0.2639, 0.2767, 0.5051], ["O", "1a", 0.231, 0.2377, 0.006], ["O", "1a", 0.2612, -0.0011, 0.7395], ["O", "1a", 0.2708, 0.72, 0.5053], ["O", "1a", 0.2653, 0.4981, 0.2375], ["O", "1a", 0.4924, 0.2677, 0.7636], ["O", "1a", 0.4927, 0.7297, 0.7692], ["O", "1a", 0.4931, 0.7634, 0.2375], ["O", "1a", 0.4962, 0.2314, 0.2409], ["O", "1a", 0.7242, 0.4942, 0.292], ["O", "1a", 0.7322, 0.7785, 0.5032], ["O", "1a", 0.7358, -0.001, 0.7829], ["O", "1a", 0.7664, 0.2857, 0.0081], ["O", "1a", 0.7355, 0.2178, 0.4996], ["O", "1a", 0.7712, 0.7112, 0.0046], ["O", "1a", 0.7655, 0.0029, 0.2257], ["O", "1a", 0.7599, 0.4981, 0.711], ["O", "1a", 0.999, 0.2788, 0.2735]], "relaxed_in": "r²SCAN+U (U = 1.7 eV on Mn and 1.4 eV on Ti)", "starting_structure": "a calculated one from the Alexandria database"}, "values": {"band_gap_eV": 2.07, "gap_type": "direct", "valence_top_at": "Γ", "conduction_bottom_at": "Γ", "least_direct_gap_eV": 2.07, "sizes_of_the_largest_moments_within_atomic_spheres_μB": {"Mn": 2.57}}, "ground_state": {"method": "r²SCAN+U", "program": "dft", "energy_above_hull_meV_per_atom": 31, "band_gap_eV": 1.03, "magnetic_order": "ferrimagnetic", "kind_of_order_is_decided_in_this_method": false}, "notes_on_the_results": {"notes": ["Both edges belong to the minority spin.", "The remaining notes are on the crystal's structure and ground state.", "The crystal's relaxation moved far from the starting structure.", "The magnetic order is undecided, since the lowest states are too close to rank with confidence."]}, "run_times": {"this_property": ["HSE06 single point (40 atoms, 16 k-points, spin-polarised): 1.9 min on 16 vCPUs (AMD EPYC)."]}}